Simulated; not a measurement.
{"formula": "RbEuGeS4", "space_group": "P2_1", "property": "Bader charges", "method": {"name": "r²SCAN+rVV10, with Bader's analysis of the density", "program": "our DFT code", "known_error": "In our tests on over 100 crystals, our DFT code's and VASP's mean charges of an element differed by 0.01 e in the median, and by about 0.3 e at most, in perchlorates, where our DFT code's match a calculation with all the electrons."}, "notes": ["A Bader charge is not an oxidation state: in a salt it's usually smaller, and in an alloy it also counts how the atoms share the space.", "Our own script averages the atoms' charges, and gives any maximum of the density on a bond between two like atoms of a non-metal or metalloid to those atoms.", "Electrons between the atoms, as in an electride, count as an atom's unless the density has a maximum there.", "The remaining notes are on the crystal's structure and ground state.", "r²SCAN can make the volume of a compound of divalent Eu 5% too small. It also binds trivalent Eu too weakly, by about 0.6 eV for each Eu atom beyond its usual error, in our test against measurement."], "caution": "The crystal's structure or ground state is in some doubt; see the notes after the results.", "values": {"mean_charges_e": {"Rb": 0.84, "Eu": 1.79, "Ge": 1.4, "S": -1.01}, "mean_basin_volumes_Å3": {"Rb": 28.3, "Eu": 18.0, "Ge": 12.2, "S": 32.0}}, "structure": {"cell": {"a": 6.6, "b": 6.714, "c": 8.886, "beta": 108.33}, "sites": [["Rb", "2a", 0.2349, 0, 0.4366], ["Eu", "2a", 0.2644, 0.0312, 0.9444], ["Ge", "2a", 0.2858, 0.4859, 0.1773], ["S", "2a", 0.0732, 0.4299, 0.9332], ["S", "2a", 0.0922, 0.4854, 0.3369], ["S", "2a", 0.4694, 0.748, 0.7797], ["S", "2a", 0.4821, 0.7583, 0.2024]], "relaxed_in": "r²SCAN+rVV10", "starting_structure": "a calculated one from the Materials Project"}, "ground_state": {"method": "r²SCAN+rVV10", "program": "our DFT code", "energy_above_hull_meV_per_atom": 15, "magnetic_order": "ferromagnetic", "kind_of_order_is_decided_in_this_method": false}, "notes_on_the_results": {"notes": ["The remaining notes are on the crystal's structure and ground state.", "Its Eu has a moment of about 6 μB, which marks it as trivalent, or nearly so. The real trivalent ion has no moment in its ground state, since its orbital moment, which is left out here, cancels its spin. r²SCAN+rVV10 also puts its one empty majority-spin 4f level at or just above the Fermi level, which closes any real gap or makes it far too narrow.", "The magnetic order is undecided, since the lowest states are too close to rank with confidence.", "r²SCAN puts europium's filled 4f states too high, which often closes a gap, and then makes its magnetic order unreliable. In that functional the crystal's electrons nearly fill whole bands, so the real one may well be a semiconductor.", "r²SCAN+rVV10 can choose the wrong magnetic order in a metal."]}, "run_times": {"this_property": ["Our DFT code, r²SCAN+rVV10 single point with Bader charges (14 atoms, 240 k-points, spin-polarised): 4.6 min on 16 vCPUs (Intel Xeon)."]}}